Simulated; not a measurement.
{"formula": "Ca2YNbO6", "space_group": "Pc", "property": "elastic stiffness", "method": {"name": "r²SCAN, from the stresses under strains of about 1% with the atoms relaxed, at 0 K", "program": "dft", "known_error": "In our tests of r²SCAN on semiconductors and insulators without moments, the bulk modulus was typically 6% from the measured one (167 crystals), and the shear modulus 4%, mostly too high (57)."}, "notes": ["The constants are the independent ones, in Voigt's notation, with x along a and y in the plane of a and b.", "The first three moduli are a polycrystal's, as Hill's means of Reuss's and Voigt's bounds, and they give the sound speeds and the Debye temperature. The hydrostatic bulk modulus is a single crystal's, in the limit of zero pressure. The minimum conductivity is Cahill's estimate of what vibrations alone would carry in the same solid fully disordered, at high temperature, and isn't the crystal's.", "An elastically stable crystal can still have unstable vibrations.", "The remaining notes are on the crystal's structure and ground state.", "In a wide-gap oxide of Ti, V, Nb, Ta, Mo or W, the gap in r²SCAN is typically 0 to 15% below the measured edge of absorption, by our tests."], "caution": "The crystal's structure or ground state is in some doubt; see the notes after the results.", "values": {"bulk_modulus_GPa": 127, "shear_modulus_GPa": 64.7, "young_modulus_GPa": 166, "poisson_ratio": 0.28, "elastically_stable": true, "elastic_constants_GPa": {"C11": 212, "C12": 99.6, "C13": 68.9, "C22": 267, "C23": 88.4, "C33": 180, "C44": 65.2, "C55": 72.9, "C66": 57.4, "C15": -2.0, "C25": -13.3, "C35": 16.9, "C46": 3.6}, "density_g_per_cm3": 4.56, "hydrostatic_bulk_modulus_GPa": 124, "bulk_modulus_bounds_GPa": [124, 130], "shear_modulus_bounds_GPa": [63.5, 65.9], "universal_anisotropy_index": 0.24, "bulk_over_shear_modulus": 1.97, "young_moduli_along_x_y_z_GPa": [166, 195, 138], "linear_compressibilities_along_x_y_z_per_TPa": [2.81, 1.4, 3.84], "longitudinal_sound_speed_km_per_s": 6.84, "transverse_sound_speed_km_per_s": 3.77, "mean_sound_speed_km_per_s": 4.2, "debye_temperature_K": 531, "minimum_lattice_thermal_conductivity_W_per_m_K": 1.4}, "structure": {"cell": {"a": 5.54, "b": 5.837, "c": 9.735, "beta": 124.07}, "sites": [["Ca", "2a", 0, 0.1966, 0], ["Ca", "2a", 0.2326, 0.2496, 0.7476], ["Y", "2a", 0.4554, 0.3074, 0.4831], ["Nb", "2a", 0.7357, 0.2421, 0.2506], ["O", "2a", 0.0032, 0.4867, 0.8366], ["O", "2a", 0.0937, 0.067, 0.3165], ["O", "2a", 0.3945, 0.4101, 0.2111], ["O", "2a", 0.515, 0.0568, 0.6774], ["O", "2a", 0.6236, 0.3193, 0.0247], ["O", "2a", 0.8294, 0.1813, 0.4822]], "relaxed_in": "r²SCAN", "starting_structure": "a guess, made by putting other elements into another crystal's structure, and relaxing or resizing it with learned potentials"}, "ground_state": {"method": "r²SCAN", "program": "dft", "energy_above_hull_meV_per_atom": 21, "magnetic_order": "none"}, "notes_on_the_results": {"notes": ["The remaining notes are on the crystal's structure and ground state.", "Another structure of this formula, one from the Materials Project in space group P2_1/c, lies 11 meV per atom below the crystal."]}, "run_times": {"this_property": ["r²SCAN relaxation in a fixed cell for the elastic constants, 9 runs (20 atoms, 72 k-points): from 11 s (3 steps) to 67 s (5 steps) on 16 vCPUs, summing to 5.5 min."]}}